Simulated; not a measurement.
{"formula": "LaAu11Al", "space_group": "C2/m", "property": "Mössbauer parameters", "of": {"nucleus": "197Au"}, "method": {"name": "r²SCAN", "program": "dft", "known_error": "Those of linear gold(I) were 11 to 38% too small, and those of square-planar gold(III) up to 1.9 mm/s off, most of all where the measured one is near zero."}, "notes": ["Spin–orbit coupling is left out, which can move the gradients at and beside Au. In our tests it moved some heavy elements' by next to nothing, and Bi's in Bi₂Se₃ by over half.", "Where the asymmetry is near 1, the signs and Vzz's axis say little."], "values": {"sites": {"Au1": {"isomer_shift_mm_per_s": null, "quadrupole_splitting_mm_per_s": 1.07, "Vzz_1e21_V_per_m2": 9.62, "asymmetry": 0.57, "Vzz_axis": "at 62° to its shortest bond (to Al)"}, "Au2": {"isomer_shift_mm_per_s": null, "quadrupole_splitting_mm_per_s": 2.34, "Vzz_1e21_V_per_m2": 20.1, "asymmetry": 0.79, "Vzz_axis": "at 76° to its shortest bond (to Au)"}, "Au3": {"isomer_shift_mm_per_s": null, "quadrupole_splitting_mm_per_s": -1.83, "Vzz_1e21_V_per_m2": -17.2, "asymmetry": 0.2, "Vzz_axis": "at 41° to its shortest bond (to Al)"}, "Au4": {"isomer_shift_mm_per_s": null, "quadrupole_splitting_mm_per_s": 1.68, "Vzz_1e21_V_per_m2": 13.8, "asymmetry": 0.97}}}, "structure": {"cell": {"a": 5.521, "b": 13.15, "c": 7.214, "beta": 109.44}, "sites": [["La", "2a", 0, 0, 0], ["Au", "2c", 0, 0, 0.5], ["Au", "4e", 0.25, 0.25, 0], ["Au", "8j", 0.0836, 0.3942, 0.2216], ["Au", "8j", 0.1664, 0.1717, 0.3495], ["Al", "2d", 0, 0.5, 0.5]], "relaxed_in": "r²SCAN", "starting_structure": "a calculated one from the Alexandria database"}, "ground_state": {"method": "r²SCAN", "program": "dft", "energy_above_hull_meV_per_atom": 15, "magnetic_order": "none"}, "notes_on_the_results": {"notes": ["The parameters are for atoms at rest. Velocities are for the γ ray of 77.3 keV. The splitting has the sign of eQVzz, for the ground level's tabulated quadrupole moment Q of +547 mb (Stone, IAEA, INDC(NDS)-0833, 2021). A site's number counts its element's sites in the structure's order.", "At Au1 the isomer shift comes out as +0.61 mm/s.", "At Au2 the isomer shift comes out as +0.51 mm/s.", "At Au3 the isomer shift comes out as +1.37 mm/s.", "At Au4 the isomer shift comes out as +0.92 mm/s.", "At Au4 the asymmetry is so near 1 that the quadrupole splitting and Vzz have no sign.", "By Löwdin's projections in the DFT code, Au2's d orbitals hold 9.73 electrons, and dxy + dx²−y² − (dxz + dyz)/2 − dz² is −0.01, with z along the axis of Vzz; Au3's d orbitals hold 9.71 electrons, and dxy + dx²−y² − (dxz + dyz)/2 − dz² is +0.04, with z along the axis of Vzz; Au4's d orbitals hold 9.76 electrons, and dxy + dx²−y² − (dxz + dyz)/2 − dz² is 0.00, with z along the axis of Vzz. These counts move charge from anions to cations, so they compare only between sites with like neighbours, and to about 0.03 electron. A positive imbalance makes Vzz more positive, but uneven p orbitals, which aren't counted, often outweigh it.", "The isomer shift is against a source in Pt, from the density at the nucleus by a straight line that is fitted to the measured shifts of 12 sites. It misses those by nearly a fifth of their range, so the shift isn't given as a value."]}, "run_times": {"this_property": ["r²SCAN single point with electric field gradients (13 atoms, 756 k-points): 37 s on 16 vCPUs (Intel Xeon).", "r²SCAN single point with electric field gradients on a coarser k-mesh as a check (13 atoms, 420 k-points): 55 s on 4 vCPUs (Intel Xeon).", "r²SCAN single point (13 atoms, 420 k-points): 29 s on 16 vCPUs (AMD EPYC).", "Together these used 21 vCPU-minutes."]}}